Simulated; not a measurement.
{"material": "amorphous C₆₀H₄₀ at 1.812 g/cm³", "nominal_atomic_percent": {"C": 60.0, "H": 40.0}, "how_its_cells_were_made": "Learned potentials (NEPs) cooled 6 melts of about 140 atoms (starting temperature 4000 K) at 8.8 to 140 K/ps, at the stated density. Of several coolings of each, the amorphous one of lowest energy was annealed by the learned potential PET-MAD. The amorphous ones were 6 from NEP89. VASP, in r²SCAN+rVV10 without spin, then relaxed each glass's atoms at 0 K. Springs hindered gas molecules from forming while it was hot. The density is an input. So fast a quench leaves far more dangling bonds than a real film has, and the composition may really crystallise or unmix.", "remarks": ["Some of these results are doubtful; see the notes after them."], "cell": "Number 2 of 6. One cell's values scatter about the glass's.", "atoms_in_the_cell": {"C": 84, "H": 56}, "structure": {"method": "A learned potential's quench, last relaxed in r²SCAN+rVV10 by our DFT code.", "cubic_cell_side_angstrom": 9.92, "positions_angstrom": {"C": [[1.28, 6.7, 4.38], [7.24, 0.6, 4.57], [8.15, 8.45, 7.89], [7.31, 6.68, 4.75], [7.8, 4.36, 5.05], [0.66, 8.35, 2.28], [4.09, 7.36, 3.09], [0.31, 2.64, 4.83], [5.78, 6.04, 8.39], [2.63, 5.33, 6.07], [2.99, 4.33, 4.98], [1.48, 7.61, 6.69], [4.6, 8.46, 5.66], [1.18, 1.41, 4.39], [3.96, 9.27, 4.58], [5.49, 0.73, 0.41], [9.72, 2.43, 6.25], [3.55, 6.85, 7.75], [6.44, 9.59, 9.9], [1.24, 3.34, 0.82], [8.67, 0.42, 5.05], [6.42, 1.16, 5.59], [8.8, 2.42, 0.64], [8.74, 1.24, 6.33], [4.98, 1.3, 5.82], [0.72, 6.16, 3.28], [2.22, 7.44, 8.05], [3.27, 2.16, 7.4], [4.64, 1.93, 7.04], [2.23, 1.63, 6.56], [9.69, 9.29, 1.8], [8.41, 4.63, 6.27], [8.71, 7.45, 8.7], [2.4, 1.17, 5.3], [4.34, 7.0, 5.47], [7.32, 1.59, 6.62], [0.18, 5.49, 0.16], [1.26, 3.1, 8.0], [4.7, 8.04, 9.49], [3.72, 8.7, 3.36], [0.11, 4.03, 8.01], [1.42, 9.77, 8.77], [1.27, 4.66, 0.63], [4.53, 6.53, 4.1], [3.7, 6.66, 1.84], [5.95, 8.23, 0.36], [1.4, 6.29, 5.81], [6.28, 4.87, 3.24], [5.86, 2.92, 1.67], [6.31, 1.82, 0.93], [4.15, 0.41, 0.18], [0.18, 2.39, 1.06], [6.66, 3.79, 2.46], [1.02, 2.2, 7.01], [3.7, 6.29, 6.43], [5.57, 2.44, 7.93], [7.25, 5.38, 4.27], [6.14, 5.17, 9.58], [4.6, 6.93, 8.6], [9.57, 0.56, 2.68], [9.78, 6.69, 0.82], [8.36, 5.93, 6.81], [9.26, 3.7, 6.91], [4.48, 4.16, 4.76], [2.7, 3.06, 8.26], [0.48, 7.01, 2.1], [7.73, 1.43, 0.75], [1.57, 1.82, 3.02], [6.71, 9.83, 3.39], [7.8, 0.06, 0.45], [4.39, 3.08, 1.68], [7.67, 8.21, 6.65], [3.77, 9.06, 9.52], [8.88, 6.18, 8.11], [9.66, 5.2, 8.78], [7.78, 6.95, 6.03], [0.58, 1.56, 2.15], [9.08, 7.73, 0.11], [3.85, 0.84, 4.85], [6.92, 2.24, 7.74], [5.0, 5.2, 3.86], [8.85, 9.03, 0.72], [2.35, 8.64, 9.12], [0.02, 0.35, 4.16]], "H": [[9.12, 0.62, 7.15], [5.67, 8.69, 5.6], [6.62, 6.66, 8.14], [5.59, 5.4, 7.53], [7.68, 3.34, 4.73], [5.27, 4.62, 0.0], [7.73, 3.61, 2.42], [0.85, 3.57, 4.77], [6.36, 0.61, 2.64], [4.06, 3.98, 2.19], [6.54, 5.7, 0.51], [1.75, 7.66, 4.25], [1.66, 0.18, 7.77], [2.24, 5.14, 0.64], [6.87, 7.48, 4.17], [2.2, 2.89, 0.98], [8.49, 3.33, 0.14], [5.01, 4.23, 5.73], [1.51, 0.7, 9.45], [7.65, 2.57, 8.46], [3.03, 5.85, 2.14], [0.25, 5.18, 3.28], [6.69, 7.48, 0.14], [4.53, 6.2, 1.32], [1.95, 8.19, 0.12], [1.66, 6.67, 8.59], [2.59, 3.38, 5.27], [3.16, 7.3, 1.15], [0.53, 5.71, 6.09], [3.23, 3.76, 8.89], [2.53, 4.61, 4.02], [4.01, 1.33, 3.88], [5.82, 9.27, 3.64], [5.75, 8.19, 1.43], [7.12, 8.99, 6.17], [8.64, 9.29, 5.39], [2.38, 4.78, 6.96], [3.93, 2.21, 2.16], [6.9, 4.44, 9.28], [3.34, 9.32, 2.55], [8.11, 9.45, 8.28], [4.3, 8.8, 6.65], [1.99, 8.37, 6.11], [2.3, 2.6, 2.92], [6.42, 9.64, 8.8], [3.36, 1.12, 0.37], [7.44, 9.16, 2.93], [4.01, 3.09, 0.66], [5.21, 2.95, 8.81], [4.73, 3.18, 4.37], [1.32, 8.68, 3.05], [9.42, 2.7, 4.12], [8.56, 0.97, 2.61], [0.43, 9.28, 4.34], [0.39, 9.45, 8.77], [0.46, 7.97, 6.84]]}}, "density": {"method": "It's an input.", "g_per_cm3": 1.81}, "pressure": {"method": "The static pressure at that density, in r²SCAN+rVV10 by our DFT code.", "known_error": "It was within 1.5 GPa of VASP's in 19 films. It depends on the quench, and isn't a prediction of a deposited film's stress.", "gpa": 5.7}, "thermal_conductivity": {"method": "Calculated by the harmonic theory of Allen and Feldman, in r²SCAN+rVV10 without spin, by our plane-wave PAW DFT code. That relaxed the cell's atoms again at its volume, to 0.003 eV/Å, and found its force constants by perturbation theory, at 500 eV and the k-point (¼, ¼, ¼). They were interpolated to 4×4×4 wavevectors. The long-ranged forces of the Born charges are left out in this cell, where the filled and empty levels at that k-point, which may be a defect's, lie within 0.5 eV, and the levels there are smeared by 0.05 eV. A mode's diffusivity sums its couplings to the others by the heat flux, and we gave that sum's delta function a Gaussian's standard deviation of 2.5 meV, which is four spacings of the lower half of the modes. The modes have Bose–Einstein statistics, and the structure is frozen at every temperature. Anharmonicity, the long free paths of sound waves, any electrons' heat and a film's interfaces are left out.", "known_error": "It failed its check, and can read far too low. For 17 films of silicon nitride, silicon and carbon at room temperature, it gave a median 0.7 of the measured value, and 0.4 to 1.0 for eight in ten. It told them apart no better than one constant does. Hydrogenated silicon came out at a third of the measured value, and a bulk diamond-like carbon at under a tenth. Three carbon films read 0.8 to 1.5 at room temperature, and 0.4 to 0.9 at 100 K.", "at_300_k_w_per_m_k": 1.05, "along_x_y_and_z_at_300_k_w_per_m_k": [1.07, 1.04, 1.05], "by_temperature_w_per_m_k": {"100 K": 0.402, "150 K": 0.61, "200 K": 0.786, "250 K": 0.931, "300 K": 1.05, "400 K": 1.23, "500 K": 1.35, "600 K": 1.43}}, "notes_on_the_results": {"remarks": ["The cells together hold free molecules, which a real film might lose: 1 C2H6."]}, "run_times": ["r²SCAN+rVV10 relaxation, perturbation theory and Allen–Feldman sums in our DFT code (140 atoms): 616 s on 16 vCPUs (AMD EPYC)."]}